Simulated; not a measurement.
{"formula": "Y(SeO3)F", "space_group": "P2_1/c", "property": "infrared spectrum", "method": {"name": "r²SCAN, from the harmonic vibrations at Γ and the Born charges", "program": "dft", "known_error": "In our tests of r²SCAN on 200 measured infrared and Raman lines of 41 crystals, half of the frequencies were within 1.6% and nine in ten within 7%, soft ones worst, but no intensity was compared with a measurement."}, "notes": ["By symmetry, the optical modes are 18Ag + 18Bg, seen in Raman spectra alone; and 17Au + 16Bu, seen in infrared spectra alone.", "Only a few kinds of bond are examined in naming a mode's motion, so it may also stretch others.", "The lines are at their harmonic, transverse frequencies. Stability away from Γ wasn't calculated. Intensities are areas, averaged over directions and for a mole of the formula as it's written. A relative one has the largest as 100, and is null where symmetry forbids the line. Brackets give the direction of the field that is absorbed. Only the main shares of the kinetic energy are given.", "The remaining notes are on the crystal's structure and ground state.", "The gap in r²SCAN is typically 20 to 30% too narrow, by our tests."], "structure": {"cell": {"a": 6.589, "b": 6.911, "c": 7.193, "beta": 98.97}, "sites": [["Y", "4e", 0.1407, 0.1399, 0.324], ["Se", "4e", 0.3522, 0.6181, 0.2893], ["O", "4e", 0.1761, 0.032, 0.6495], ["O", "4e", 0.1781, 0.6957, 0.7804], ["O", "4e", 0.488, 0.1848, 0.3602], ["F", "4e", 0.166, 0.1167, 0.0241]], "relaxed_in": "r²SCAN", "starting_structure": "a calculated one from the Materials Project"}, "values": {"infrared_active_lines": 33, "strongest_line_cm-1": 742, "its_intensity_km_per_mol": 609, "total_intensity_km_per_mol": 3517, "highest_polar_longitudinal_frequency_cm-1": 872, "lines": [{"frequency_cm-1": 68, "symmetry": "Bg", "relative_intensity": null, "raman_active": true, "kinetic_energy": "Se 44%, Y 36%, O 18%", "motion": "shifts SeO₃ groups"}, {"frequency_cm-1": 87, "symmetry": "Ag", "relative_intensity": null, "raman_active": true, "kinetic_energy": "Y 61%, Se 20%"}, {"frequency_cm-1": 97, "symmetry": "Au (∥ b)", "relative_intensity": 0, "raman_active": false, "kinetic_energy": "Se 39%, O 34%, Y 20%", "motion": "shifts SeO₃ groups"}, {"frequency_cm-1": 110, "symmetry": "Ag", "relative_intensity": null, "raman_active": true, "kinetic_energy": "Se 59%, O 24%, Y 16%", "motion": "shifts SeO₃ groups"}, {"frequency_cm-1": 112, "symmetry": "Bg", "relative_intensity": null, "raman_active": true, "kinetic_energy": "Se 52%, Y 21%, O 17%", "motion": "shifts SeO₃ groups"}, {"frequency_cm-1": 116, "symmetry": "Au (∥ b)", "relative_intensity": 5, "raman_active": false, "kinetic_energy": "F 54%, O 24%"}, {"frequency_cm-1": 122, "symmetry": "Ag", "relative_intensity": null, "raman_active": true, "kinetic_energy": "Y 48%, Se 24%, O 18%"}, {"frequency_cm-1": 124, "symmetry": "Au (∥ b)", "relative_intensity": 4, "raman_active": false, "kinetic_energy": "Y 42%, Se 40%, O 15%"}, {"frequency_cm-1": 124, "symmetry": "Bu (⊥ b)", "relative_intensity": 9, "raman_active": false, "kinetic_energy": "F 72%"}, {"frequency_cm-1": 132, "symmetry": "Bg", "relative_intensity": null, "raman_active": true, "kinetic_energy": "Se 54%, O 33%", "motion": "shifts SeO₃ groups"}, {"frequency_cm-1": 135, "symmetry": "Bu (⊥ b)", "relative_intensity": 7, "raman_active": false, "kinetic_energy": "Y 44%, Se 28%, O 23%"}, {"frequency_cm-1": 138, "symmetry": "Ag", "relative_intensity": null, "raman_active": true, "kinetic_energy": "Y 49%, Se 28%, O 20%"}, {"frequency_cm-1": 138, "symmetry": "Bg", "relative_intensity": null, "raman_active": true, "kinetic_energy": "O 53%, Y 35%"}, {"frequency_cm-1": 141, "symmetry": "Bu (⊥ b)", "relative_intensity": 0, "raman_active": false, "kinetic_energy": "Se 52%, O 34%", "motion": "shifts SeO₃ groups"}, {"frequency_cm-1": 145, "symmetry": "Au (∥ b)", "relative_intensity": 13, "raman_active": false, "kinetic_energy": "O 42%, Y 27%, F 25%"}, {"frequency_cm-1": 150, "symmetry": "Bu (⊥ b)", "relative_intensity": 0, "raman_active": false, "kinetic_energy": "O 59%, Y 34%", "motion": "turns SeO₃ groups"}, {"frequency_cm-1": 161, "symmetry": "Ag", "relative_intensity": null, "raman_active": true, "kinetic_energy": "Y 52%, Se 23%, O 17%"}, {"frequency_cm-1": 180, "symmetry": "Bg", "relative_intensity": null, "raman_active": true, "kinetic_energy": "F 39%, Y 23%, O 21%"}, {"frequency_cm-1": 183, "symmetry": "Bu (⊥ b)", "relative_intensity": 1, "raman_active": false, "kinetic_energy": "O 28%, Y 28%, F 26%"}, {"frequency_cm-1": 184, "symmetry": "Bg", "relative_intensity": null, "raman_active": true, "kinetic_energy": "O 38%, Y 37%, F 18%"}, {"frequency_cm-1": 185, "symmetry": "Ag", "relative_intensity": null, "raman_active": true, "kinetic_energy": "O 74%, F 16%", "motion": "turns SeO₃ groups"}, {"frequency_cm-1": 197, "symmetry": "Au (∥ b)", "relative_intensity": 0, "raman_active": false, "kinetic_energy": "O 30%, Y 29%, Se 29%"}, {"frequency_cm-1": 202, "symmetry": "Ag", "relative_intensity": null, "raman_active": true, "kinetic_energy": "F 50%, Se 24%, O 19%"}, {"frequency_cm-1": 207, "symmetry": "Au (∥ b)", "relative_intensity": 0, "raman_active": false, "kinetic_energy": "O 37%, Se 29%, Y 23%"}, {"frequency_cm-1": 219, "symmetry": "Au (∥ b)", "relative_intensity": 5, "raman_active": false, "kinetic_energy": "Y 45%, Se 27%, O 21%"}, {"frequency_cm-1": 221, "symmetry": "Bg", "relative_intensity": null, "raman_active": true, "kinetic_energy": "O 42%, Y 29%, Se 18%"}, {"frequency_cm-1": 223, "symmetry": "Ag", "relative_intensity": null, "raman_active": true, "kinetic_energy": "Y 38%, Se 24%, O 22%"}, {"frequency_cm-1": 238, "symmetry": "Bg", "relative_intensity": null, "raman_active": true, "kinetic_energy": "O 32%, F 29%, Y 21%"}, {"frequency_cm-1": 242, "symmetry": "Bu (⊥ b)", "relative_intensity": 63, "raman_active": false, "kinetic_energy": "O 49%, Y 41%", "motion": "stretches Y–O"}, {"frequency_cm-1": 244, "symmetry": "Bu (⊥ b)", "relative_intensity": 9, "raman_active": false, "kinetic_energy": "O 52%, Y 23%, Se 22%"}, {"frequency_cm-1": 254, "symmetry": "Bg", "relative_intensity": null, "raman_active": true, "kinetic_energy": "O 48%, Y 39%", "motion": "stretches Y–O"}, {"frequency_cm-1": 259, "symmetry": "Ag", "relative_intensity": null, "raman_active": true, "kinetic_energy": "O 81%", "motion": "turns SeO₃ groups"}, {"frequency_cm-1": 260, "symmetry": "Au (∥ b)", "relative_intensity": 0, "raman_active": false, "kinetic_energy": "O 68%, Y 17%"}, {"frequency_cm-1": 275, "symmetry": "Bg", "relative_intensity": null, "raman_active": true, "kinetic_energy": "O 67%, Y 16%", "motion": "turns SeO₃ groups"}, {"frequency_cm-1": 276, "symmetry": "Au (∥ b)", "relative_intensity": 11, "raman_active": false, "kinetic_energy": "O 71%, Y 21%", "motion": "stretches Y–O"}, {"frequency_cm-1": 278, "symmetry": "Ag", "relative_intensity": null, "raman_active": true, "kinetic_energy": "O 78%", "motion": "turns SeO₃ groups"}, {"frequency_cm-1": 280, "symmetry": "Bu (⊥ b)", "relative_intensity": 11, "raman_active": false, "kinetic_energy": "O 89%", "motion": "turns SeO₃ groups"}, {"frequency_cm-1": 306, "symmetry": "Bu (⊥ b)", "relative_intensity": 8, "raman_active": false, "kinetic_energy": "F 79%"}, {"frequency_cm-1": 317, "symmetry": "Ag", "relative_intensity": null, "raman_active": true, "kinetic_energy": "F 48%, O 43%"}, {"frequency_cm-1": 333, "symmetry": "Au (∥ b)", "relative_intensity": 16, "raman_active": false, "kinetic_energy": "F 67%, Y 19%", "motion": "stretches Y–F"}, {"frequency_cm-1": 337, "symmetry": "Au (∥ b)", "relative_intensity": 11, "raman_active": false, "kinetic_energy": "O 90%", "motion": "bends SeO₃ groups"}, {"frequency_cm-1": 355, "symmetry": "Bg", "relative_intensity": null, "raman_active": true, "kinetic_energy": "F 60%, Y 21%, O 15%"}, {"frequency_cm-1": 355, "symmetry": "Ag", "relative_intensity": null, "raman_active": true, "kinetic_energy": "O 68%, F 28%"}, {"frequency_cm-1": 370, "symmetry": "Bu (⊥ b)", "relative_intensity": 10, "raman_active": false, "kinetic_energy": "O 88%", "motion": "bends SeO₃ groups"}, {"frequency_cm-1": 373, "symmetry": "Bg", "relative_intensity": null, "raman_active": true, "kinetic_energy": "O 62%, F 30%", "motion": "bends SeO₃ groups"}, {"frequency_cm-1": 392, "symmetry": "Bu (⊥ b)", "relative_intensity": 59, "raman_active": false, "kinetic_energy": "F 77%", "motion": "stretches Y–F"}, {"frequency_cm-1": 394, "symmetry": "Ag", "relative_intensity": null, "raman_active": true, "kinetic_energy": "F 82%", "motion": "stretches Y–F"}, {"frequency_cm-1": 417, "symmetry": "Au (∥ b)", "relative_intensity": 1, "raman_active": false, "kinetic_energy": "F 55%, O 37%", "motion": "stretches Y–F"}, {"frequency_cm-1": 423, "symmetry": "Bg", "relative_intensity": null, "raman_active": true, "kinetic_energy": "O 51%, F 42%", "motion": "stretches Y–F and Y–O"}, {"frequency_cm-1": 442, "symmetry": "Bu (⊥ b)", "relative_intensity": 30, "raman_active": false, "kinetic_energy": "O 72%, Se 20%", "motion": "bends SeO₃ groups"}, {"frequency_cm-1": 447, "symmetry": "Ag", "relative_intensity": null, "raman_active": true, "kinetic_energy": "O 79%, Se 18%", "motion": "bends SeO₃ groups"}, {"frequency_cm-1": 468, "symmetry": "Au (∥ b)", "relative_intensity": 5, "raman_active": false, "kinetic_energy": "O 76%, Se 16%", "motion": "bends SeO₃ groups"}, {"frequency_cm-1": 469, "symmetry": "Bg", "relative_intensity": null, "raman_active": true, "kinetic_energy": "O 72%, F 16%", "motion": "bends SeO₃ groups"}, {"frequency_cm-1": 473, "symmetry": "Bu (⊥ b)", "relative_intensity": 29, "raman_active": false, "kinetic_energy": "O 84%", "motion": "bends SeO₃ groups"}, {"frequency_cm-1": 474, "symmetry": "Ag", "relative_intensity": null, "raman_active": true, "kinetic_energy": "O 89%", "motion": "bends SeO₃ groups"}, {"frequency_cm-1": 479, "symmetry": "Au (∥ b)", "relative_intensity": 20, "raman_active": false, "kinetic_energy": "O 65%, F 25%", "motion": "bends SeO₃ groups"}, {"frequency_cm-1": 484, "symmetry": "Bg", "relative_intensity": null, "raman_active": true, "kinetic_energy": "O 75%", "motion": "bends SeO₃ groups"}, {"frequency_cm-1": 638, "symmetry": "Au (∥ b)", "relative_intensity": 73, "raman_active": false, "kinetic_energy": "O 83%", "motion": "stretches Se–O antisymmetrically"}, {"frequency_cm-1": 644, "symmetry": "Ag", "relative_intensity": null, "raman_active": true, "kinetic_energy": "O 83%, Se 15%", "motion": "stretches Se–O antisymmetrically"}, {"frequency_cm-1": 677, "symmetry": "Bu (⊥ b)", "relative_intensity": 21, "raman_active": false, "kinetic_energy": "O 83%", "motion": "stretches Se–O antisymmetrically"}, {"frequency_cm-1": 680, "symmetry": "Bg", "relative_intensity": null, "raman_active": true, "kinetic_energy": "O 84%", "motion": "stretches Se–O antisymmetrically"}, {"frequency_cm-1": 735, "symmetry": "Au (∥ b)", "relative_intensity": 7, "raman_active": false, "kinetic_energy": "O 84%, Se 16%", "motion": "stretches Se–O antisymmetrically"}, {"frequency_cm-1": 742, "symmetry": "Bu (⊥ b)", "relative_intensity": 100, "raman_active": false, "kinetic_energy": "O 85%", "motion": "stretches Se–O antisymmetrically"}, {"frequency_cm-1": 745, "symmetry": "Bg", "relative_intensity": null, "raman_active": true, "kinetic_energy": "O 84%", "motion": "stretches Se–O antisymmetrically"}, {"frequency_cm-1": 754, "symmetry": "Ag", "relative_intensity": null, "raman_active": true, "kinetic_energy": "O 82%, Se 18%", "motion": "stretches Se–O antisymmetrically"}, {"frequency_cm-1": 815, "symmetry": "Bu (⊥ b)", "relative_intensity": 36, "raman_active": false, "kinetic_energy": "O 89%", "motion": "stretches Se–O"}, {"frequency_cm-1": 820, "symmetry": "Au (∥ b)", "relative_intensity": 12, "raman_active": false, "kinetic_energy": "O 90%", "motion": "stretches Se–O symmetrically"}, {"frequency_cm-1": 820, "symmetry": "Ag", "relative_intensity": null, "raman_active": true, "kinetic_energy": "O 91%", "motion": "stretches Se–O symmetrically"}, {"frequency_cm-1": 839, "symmetry": "Bg", "relative_intensity": null, "raman_active": true, "kinetic_energy": "O 88%", "motion": "stretches Se–O"}]}, "ground_state": {"method": "r²SCAN", "program": "dft", "energy_above_hull_meV_per_atom": 3, "magnetic_order": "none"}, "notes_on_the_results": {"notes": ["The Born charges, as means over directions and each element's atoms, are 4.03 for Y, 2.93 for Se, −1.84 for O and −1.43 for F. A line's dipole needn't follow from the mean Born charges, since their principal values run from 2.11 to 3.62 for Se, from −3.18 to −0.84 for O and from −2.04 to −0.91 for F."]}, "run_times": {"this_property": ["r²SCAN DFPT Γ-point phonons, permittivity and Born charges with their ground state (24 atoms, 36 k-points, further k-points of its own for the field's response): 63 s on 16 vCPUs (AMD EPYC)."]}}